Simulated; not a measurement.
{"formula": "Tc", "space_group": "P6_3/mmc", "property": "the elastic constants, and the bulk, shear and Young's moduli", "method": {"name": "small strains, starting from the crystal as relaxed in PBEsol", "program": "our DFT code", "run_in": "PBEsol", "as_run": ["Our DFT code strained the relaxed crystal, in PBEsol."], "in_general": "The cell is strained slightly along each independent direction, its atoms are relaxed, and the elastic constants are read from the stresses, in the ground state's own method and magnetic order. The moduli are Hill's means for a dense polycrystal at 0 K. They say how a perfect crystal gives at first, and nothing of when it yields or breaks. Our DFT code, VASP or ABINIT gives the forces and stresses, and our own scripts fit the constants to them. Outside our DFT code they also relax the atoms, and they correct VASP's stress for its cutoff."}, "notes": ["Our DFT code strained the relaxed crystal, in PBEsol."], "structure": {"cell": {"a": 2.724, "c": 4.358}, "sites": [["Tc", "2c", "1/3", "2/3", 0.25]], "relaxed_in": "PBEsol", "starting_structure": "a measured one from the Crystallography Open Database"}, "values": {"bulk_modulus_in_GPa": 327, "shear_modulus_in_GPa": 149, "Young's_modulus_in_GPa": 388}, "notes_on_the_results": {"notes": ["Elastic constants in GPa (atoms relaxed under strains of about 2%, x along a and y in the plane of a and b): C₁₁ = 531, C₁₂ = 250, C₁₃ = 197, C₃₃ = 596, C₄₄ = 137.", "A polycrystal, by Hill's mean: bulk modulus 327 GPa, shear modulus 149 GPa, Young's modulus 388 GPa, Poisson's ratio 0.30."]}, "run_times": {"this_calculation": ["Our DFT code, PBEsol relaxation in a fixed cell for the elastic constants, 2 runs (2 atoms, 17,100 k-points, 1 step): 5 s each on 4 vCPUs (AMD EPYC).", "Our DFT code, PBEsol relaxation in a fixed cell for the elastic constants, 2 runs (2 atoms, 17,100 k-points, 8 steps): 37 to 42 s each on 16 vCPUs (AMD EPYC).", "Together these used 22 vCPU-minutes."]}}